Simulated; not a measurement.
{"formula": "CuCdCr4O8", "space_group": "I-4m2", "property": "orbital make-up of the electronic states", "method": {"name": "r²SCAN+U (U = 3 eV on Cu and 1 eV on Cr), with Löwdin's projections of the states", "program": "our DFT code", "known_error": "In our tests on eleven compounds of Cr to Ni, VASP's U, which acts on other orbitals than our DFT code's, gave the d states 1 to 9 points more of the valence edge, in one made the lowest empty state another band's, and moved the d states' centre up by up to 0.4 eV and the anion's p down by up to 0.6 in the five where those were compared, while another choice of orbitals often changes a share by 10 to 60% of itself."}, "notes": ["Our DFT code projects the states on free atoms' orbitals, made orthogonal by Löwdin's method, and our own script averages over energy, so counts and shares are approximate.", "A shell's centre is the mean energy of the middle 80% of its filled states, over all its element's atoms, and its marks are the means around their 10% and 90% points. Its count includes its share of the bonds, so a formally empty shell has one too.", "What a shell has below the lowest energy that is counted, as in the 2s bands of N, O and F, is left out, so its count can be short.", "In our tests against measurement (in arXiv:1505.05245 and arXiv:2007.11150), r²SCAN put the d states of Zn and Cd 1.6 to 3.2 eV too high.", "Energies are from the valence-band top, and states are counted down to −12 eV, or −17 for Cd 4d. A shell may have gaps between its marks, so its centre is a mean and needn't be a level. Weight in a distant band can pull a mark far out, and the centre too.", "The U lowers the filled states of the shell that it acts on and raises the empty ones, so these figures depend on its size.", "The shares of the highest filled and the lowest empty state are means over any states that are degenerate with them. Those within 0.3 eV can differ, since a flatter band nearby can outweigh that state.", "The rest of the states lies in shells that aren't named, such as most elements' outer s, or in no orbital, as between the atoms. Most metals' empty p shells aren't projected on, so their neighbours' counts and shares take in part of that weight.", "The remaining notes are on the crystal's structure and ground state.", "In our tests on ten oxides and oxychlorides of divalent Cu, the gap in r²SCAN with a U missed measured ones by 0.4 eV on average, and was from 1.0 too narrow to 0.4 too wide.", "r²SCAN+U can choose the wrong magnetic order, or give one to a crystal that really has none.", "With a U, an order of the d orbitals can distort a crystal far more than it really does."], "caution": "The crystal's structure or ground state is in some doubt; see the notes after the results.", "values": {"filled_shells": {"Cu 3d": {"electrons_per_atom": 9.3, "centre_eV": -3.68, "lower_mark_eV": -5.6, "upper_mark_eV": -1.7}, "Cd 4d": {"electrons_per_atom": 9.9, "centre_eV": -7.14, "lower_mark_eV": -7.7, "upper_mark_eV": -4.1}, "Cr 3d": {"electrons_per_atom": 4.1, "centre_eV": -2.24, "lower_mark_eV": -5.4, "upper_mark_eV": -0.3}, "O 2p": {"electrons_per_atom": 5.1, "centre_eV": -3.66, "lower_mark_eV": -6.0, "upper_mark_eV": -1.3}}, "shares_within_0.3_eV_of_the_valence_band_top_percent": {"Cr 3d": 57, "O 2p": 34, "Cu 3d": 2, "Cd 4d": 1, "the rest": 6}, "shares_within_0.3_eV_of_the_conduction_band_bottom_percent": {"Cu 3d": 61, "O 2p": 24, "Cr 3d": 12, "the rest": 4}, "shares_of_the_highest_filled_state_percent": {"Cr 3d": 54, "O 2p": 39, "Cd 4d": 1, "Cu 3d": 1, "the rest": 5}, "shares_of_the_lowest_empty_state_percent": {"Cu 3d": 62, "O 2p": 22, "Cr 3d": 12, "the rest": 4}}, "structure": {"cell": {"a": 6.083, "c": 8.19}, "sites": [["Cu", "2a", 0, 0, 0], ["Cd", "2c", 0, 0.5, 0.25], ["Cr", "8i", 0.2512, 0, 0.3745], ["O", "8i", 0.2074, 0, 0.6121], ["O", "8i", 0.2825, 0, 0.1267]], "relaxed_in": "r²SCAN+U (U = 3 eV on Cu and 1 eV on Cr)", "starting_structure": "a calculated one from the Alexandria database"}, "ground_state": {"method": "r²SCAN+U", "program": "our DFT code", "energy_above_hull_meV_per_atom": 16, "magnetic_order": "antiferromagnetic"}, "notes_on_the_results": {"notes": ["The remaining notes are on the crystal's structure and ground state.", "The crystal's relaxation began in space group F-43m with 14 atoms in the primitive cell, and didn't keep that symmetry.", "The electrons with a U may settle in several states, and this is the lowest that a search found in this cell."]}, "run_times": {"this_property": ["Our DFT code, r²SCAN+U single point with density of states (28 atoms, 100 k-points, 567-point k-mesh for the density of states, spin-polarised): 5.6 min on 16 vCPUs (Intel Xeon)."]}}